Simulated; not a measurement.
{"molecule": "CFCl2", "what": "The cross section and rate for the ionisation of dichlorofluoromethyl radical by electrons, with its polarisability, in the gas", "formula": "CCl2F", "about": "Each species is calculated as one molecule in vacuum, in its lowest form found. Molecules are chosen to fill series, and some have never been made.", "series": ["The ions of MFCl2, in the gas", "The ions of CCl2X, in the gas", "The ions of CFX2, in the gas", "The ions of CFₙCl2, in the gas", "The ions of CF₃₋ₙClₙ, in the gas", "The ions of CFClₙ, in the gas"], "method": {"structure": "The lowest form found of the neutral, a doublet, from starts that the learned potential OrbMol-v2 proposed. It was relaxed in ωB97X-D3(BJ), in PySCF.", "cross_section": "The binary-encounter-Bethe (BEB) model of Kim and Rudd (Phys. Rev. A 50, 3954), a formula with no fitted constant, on the binding and kinetic energies of Hartree–Fock orbitals from PySCF 2.15.1. Those are in def2-TZVP. The level with the largest share (93%) of the orbital that ωB97X-D3(BJ)'s ion lacks is moved to ωB97M-V's vertical ionisation energy, as is any that lies above that, and the others keep Hartree–Fock's energies, which are often too deep. The rates depend strongly on those levels, so they're rougher than the peak. It's the total over all the ions that a collision gives, but leaves out excitation followed by autoionisation. Orbitals of like energies are listed together. Atoms beyond Ne have that basis uncontracted, and SBKJC core potentials, after Huo and Kim (Chem. Phys. Lett. 319, 576). Ionisation from those cores is left out.", "on_G₀W₀'s_levels": "The same sum, on ωB97X-D3(BJ)'s orbitals in that basis, with their binding energies from PySCF's G₀W₀ (density-fitted, by analytic continuation), and with no level moved. Each estimates a band of the photoelectron spectrum, without spin–orbit coupling, though beyond about 20 eV a real band often breaks up into satellites. Levels that DFT puts deeper than 40 eV only keep DFT's energies, and are marked so. A level's make-up is Löwdin's, in the free atoms' orbitals. Each spin has levels of its own, which only roughly stand for the ion's multiplets.", "dipole_and_polarisability": "ωB97M-V without its VV10 term, in PySCF, with all electrons in x2c-TZVPPall and diffuse functions. The polarisability is the electronic part alone, from the dipole in small static fields."}, "checks_against_measurements": ["On 13 measured peak cross sections of main-group molecules (etchants, CO2 and halides of Si, Ga, Ge and Sn), BEB on Hartree–Fock's levels is off by a mean of 1.54 Å² (20.6%), and it misses the limits that were set beforehand (20% in values, 50% in their differences, and 85% of those with the right sign). Its mean signed error is -9.8%, and its largest is 3.71 Å². Its differences between related molecules are 38% off, and 10 of the 11 that are clearly not zero have the right sign. On those 13, BEB on G₀W₀'s levels is off by 22.7%, and misses the limits too. On 7 more (alcohols, oxides of nitrogen and C2H2), which are too few to judge, the two are off by 12.5% and 20.6%, or 16.1% and 19.5% with a rough value for SiMe4.", "The rates, and the cross sections away from the peak, aren't checked.", "On 240 measured photoelectron bands up to 20 eV, of 50 small closed-shell molecules with no metal (matched in order), G₀W₀ is off by a mean of 0.24 eV (1.6%) and at most 1.0 eV, which passes the limit of 3% that was set beforehand. On 58 measured first bands of closed shells, many with heavy atoms, G₀W₀ is off by a mean of 0.15 eV (1.3%) and at most 0.5 eV, which passes the limit of 3% that was set beforehand. Radicals' aren't checked.", "On 16 measured polarisabilities (of hydrides, halides, three metallocenes and OsO4), ωB97M-V is off by a mean of 0.31 Å³ (3.6%), which passes the limit of 6% that was set beforehand, as do its trends. It had no case like this one, so this counts as unchecked."], "vertical_ionisation_energy_eV": {"ωB97M-V": 9.11, "PBE0-D3(BJ)": 9.28, "r²SCAN-D4": 9.19, "B2GP-PLYP-D3(BJ)": 9.2, "CCSD(T)": 9.19}, "Hartree–Fock_orbitals_[binding_eV,kinetic_eV,electrons]": [[10.8, 41.9, 1, "moved to the ionisation energy"], [12.9, 26.2, 2], [13.2, 25.1, 1], [13.6, 25.9, 1], [14.1, 27.4, 2], [14.4, 25.7, 1], [15.9, 44.6, 1], [16.0, 39.7, 1], [16.2, 46.4, 1], [19.1, 53.5, 1], [19.6, 64.6, 1], [20.0, 48.9, 1], [20.5, 68.3, 2], [21.0, 70.4, 1], [23.7, 66.3, 1], [24.7, 59.3, 1], [31.0, 16.8, 2], [32.8, 22.1, 1], [33.4, 25.3, 1], [45.7, 99.6, 2], [311.4, 436.3, 2], [717.1, 1013.4, 2]], "BEB_cross_section_Å²": {"10 eV": 0.0611, "12 eV": 0.204, "15 eV": 0.748, "20 eV": 2.36, "30 eV": 5.01, "50 eV": 7.48, "70 eV": 8.19, "100 eV": 8.17, "200 eV": 6.7, "500 eV": 4.04, "1000 eV": 2.47}, "its_peak": {"eV": 82, "Å²": 8.27}, "BEB_rate_coefficient_for_Maxwellian_electrons_m³_per_s": {"kT = 2 eV": {"value": 1.4e-16, "with_the_methods'_highest_and_lowest_ionisation_energies": [1.3e-16, 1.4e-16]}, "kT = 3 eV": {"value": 1.2e-15, "with_the_methods'_highest_and_lowest_ionisation_energies": [1.1e-15, 1.2e-15]}, "kT = 5 eV": {"value": 8.5e-15, "with_the_methods'_highest_and_lowest_ionisation_energies": [8.4e-15, 8.5e-15]}, "kT = 10 eV": {"value": 5e-14, "with_the_methods'_highest_and_lowest_ionisation_energies": [4.9e-14, 5e-14]}}, "on_G₀W₀'s_levels": {"G₀W₀_levels_[binding_eV,kinetic_eV,electrons,make-up]": [[9.5, 46.3, 1, "40% C 2p, 39% Cl 3p"], [12.3, 27.4, 2, "98% Cl 3p"], [12.6, 26.1, 1, "98% Cl 3p"], [12.9, 26.9, 1, "97% Cl 3p"], [13.4, 29.8, 2, "90% Cl 3p"], [13.7, 31.9, 1, "79% Cl 3p"], [14.4, 41.4, 1, "61% Cl 3p, 24% F 2p"], [14.8, 58.0, 1, "45% Cl 3p, 45% F 2p"], [15.0, 59.1, 1, "47% F 2p, 43% Cl 3p"], [17.2, 68.0, 1, "71% F 2p"], [18.1, 46.7, 1, "38% Cl 3p, 28% F 2p"], [18.1, 63.8, 1, "62% F 2p, 26% C 2p"], [18.2, 54.2, 2, "48% F 2p, 26% Cl 3p"], [18.5, 50.1, 1, "34% Cl 3p, 32% F 2p"], [21.5, 64.7, 1, "46% F 2p"], [21.9, 61.8, 1, "40% F 2p, 21% Cl 3s"], [26.5, 17.0, 2, "76% Cl 3s, 22% C 2p"], [28.4, 24.5, 2, "61% Cl 3s"], [39.4, 98.9, 2, "76% F 2s"], [284.9, 435.9, 2, "100% C 1s", "DFT's"], [675.3, 1012.8, 2, "100% F 1s", "DFT's"]], "BEB_cross_section_Å²": {"10 eV": 0.0314, "12 eV": 0.154, "15 eV": 0.905, "20 eV": 2.76, "30 eV": 5.71, "50 eV": 8.4, "70 eV": 9.12, "100 eV": 9.05, "200 eV": 7.38, "500 eV": 4.42, "1000 eV": 2.7}, "its_peak": {"eV": 80, "Å²": 9.19}, "BEB_rate_coefficient_for_Maxwellian_electrons_m³_per_s": {"kT = 2 eV": 1.4e-16, "kT = 3 eV": 1.3e-15, "kT = 5 eV": 9.8e-15, "kT = 10 eV": 5.6e-14}, "agreement": "Its first level, at 9.46 eV, is 4% above ωB97M-V's vertical ionisation energy. Its peak is 11% above that on Hartree–Fock's levels, and its rate at kT = 3 eV is 11% above theirs."}, "in_ωB97M-V": {"dipole_moment_D": 0.48, "mean_polarisability_Å³": 6.49}, "atoms_in_ωB97X-D3(BJ)_Å": "C 0.000 0.000 0.000; F -0.560 -1.175 -0.261; Cl -1.040 1.328 -0.276; Cl 0.929 0.009 1.434", "run_times": ["ωB97X-D3(BJ) relaxations of a neutral species, with its vibrations, and its single points in four functionals and with spin–orbit coupling, and its ions at that structure, its Hartree–Fock orbitals and its dipole in small fields, in PySCF (4 atoms): 180 s on 4 vCPUs (AMD EPYC).", "ωB97X-D3(BJ) single points of a neutral and its cation, with the neutral's Hartree–Fock orbitals and G0W0 levels, in PySCF (4 atoms): 34 s on 4 vCPUs (AMD EPYC)."]}